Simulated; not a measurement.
{"formula": "LaLuO3", "space_group": "R-3", "property": "phonon spectrum", "method": {"name": "harmonic phonons by finite displacements in r²SCAN", "program": "The DFT code for the forces and phonopy 4.13 for the interpolation, with our own scripts for the force constants and sums", "known_error": "In our tests of r²SCAN on insulators without moments, the highest optical frequency at Γ, without any longitudinal shift, was typically 1.3% from the measured one (91 crystals) and the entropy at 298 K 1.2% (62), with nine in ten within about 6 and 4%, but one soft polar mode was 30% too low."}, "notes": ["The force constants are from frozen waves at 4 distinct wavevectors, on a superlattice that is at least 11 Å across.", "The LO–TO splitting is from Born charges and ε∞ found by perturbation theory with r²SCAN.", "The optical frequencies at Γ are without the shift of the longitudinal modes.", "The sums over the modes are given whether or not the crystal survives to each temperature, and leave out anharmonicity and thermal expansion.", "An instability between the calculated wavevectors could be missed, as could a weak one to a uniform strain.", "The Debye temperature is that of a Debye spectrum with the same mean frequency, and can lie far from the usual one, which rests on the sound waves.", "The dispersion's lines are in the reciprocal axes of the conventional cell, and run from Γ up to the wave that doubles the primitive cell. A point with * is interpolated, which is least sure for the lowest branches, and can make a real mode imaginary. At ζ = 0 the longitudinal modes have their shift for that direction.", "Wavevectors q are in the reciprocal axes of the conventional cell.", "The remaining notes are on the crystal's structure and ground state.", "The gap in r²SCAN is typically 20 to 30% too narrow, by our tests."], "caution": "The crystal's structure or ground state is in some doubt; see the notes after the results.", "values": {"has_imaginary_modes": false, "highest_frequency_cm-1": 577, "optical_frequencies_at_gamma_cm-1": [111, 133, 133, 145, 149, 149, 174, 174, 174, 240, 240, 248, 258, 258, 287, 333, 333, 371, 371, 386, 402, 410, 410, 441, 441, 538, 571], "highest_longitudinal_frequency_at_gamma_cm-1": 575, "frequencies_at_zone_boundary_cm-1": {"q = (1/2, 0, 1/2)": [39, 67, 78, 83, 96, 104, 147, 147, 158, 168, 178, 179, 225, 226, 245, 254, 300, 302, 338, 344, 363, 379, 379, 389, 414, 430, 521, 533, 554, 574], "q = (0, 1/2, 1)": [60, 66, 80, 81, 101, 111, 123, 127, 138, 156, 180, 188, 226, 247, 252, 265, 297, 306, 317, 340, 354, 378, 387, 405, 412, 427, 492, 535, 561, 569], "q = (0, 0, 3/2)": [66, 77, 77, 82, 82, 105, 138, 161, 167, 167, 176, 176, 239, 239, 267, 267, 269, 307, 322, 322, 381, 381, 397, 397, 448, 448, 475, 514, 548, 575]}, "dispersion_cm-1": {"(ζ, 0, 0)": {"ζ = 0": [0, 0, 0, 111, 133, 137, 145, 149, 149, 174, 174, 174, 240, 240, 248, 258, 287, 308, 333, 371, 371, 386, 402, 407, 410, 441, 441, 538, 571, 575], "ζ = 3/4*": [47, 65, 71, 90, 103, 113, 131, 144, 155, 162, 180, 188, 226, 248, 251, 270, 289, 293, 327, 347, 368, 382, 387, 399, 420, 434, 491, 528, 555, 572], "ζ = 3/2": [60, 66, 80, 81, 101, 111, 123, 127, 138, 156, 180, 188, 226, 247, 252, 265, 297, 306, 317, 340, 354, 378, 387, 405, 412, 427, 492, 535, 561, 569]}, "(ζ, ζ, 0)": {"ζ = 0": [0, 0, 0, 111, 133, 137, 145, 149, 149, 174, 174, 174, 240, 240, 248, 258, 287, 308, 333, 371, 371, 386, 402, 407, 410, 441, 441, 538, 571, 575], "ζ = 1/3*": [57, 63, 69, 92, 95, 100, 121, 133, 157, 166, 182, 189, 221, 238, 249, 269, 296, 316, 333, 338, 345, 370, 376, 394, 411, 428, 524, 527, 561, 569], "ζ = 1/2": [60, 66, 80, 81, 101, 111, 123, 127, 138, 156, 180, 188, 226, 247, 252, 265, 297, 306, 317, 340, 354, 378, 387, 405, 412, 427, 492, 535, 561, 569]}, "(0, 0, ζ)": {"ζ = 0": [0, 0, 0, 111, 133, 133, 145, 149, 149, 174, 174, 188, 240, 240, 258, 258, 287, 333, 333, 348, 371, 371, 402, 410, 410, 441, 441, 533, 554, 571], "ζ = 3/4*": [43, 43, 65, 103, 111, 111, 136, 162, 162, 175, 176, 176, 238, 238, 267, 267, 279, 321, 321, 322, 378, 378, 405, 405, 441, 445, 445, 524, 552, 574], "ζ = 3/2": [66, 77, 77, 82, 82, 105, 138, 161, 167, 167, 176, 176, 239, 239, 267, 267, 269, 307, 322, 322, 381, 381, 397, 397, 448, 448, 475, 514, 548, 575]}}, "density_of_states": {"bin_width_cm-1": 40, "percent_of_modes": [1, 9, 10, 10, 10, 6, 8, 7, 8, 11, 8, 1, 3, 6, 4]}, "mean_frequency_cm-1": 274, "mean_frequency_by_element_cm-1": {"La": 135, "Lu": 136, "O": 366}, "debye_temperature_of_the_mean_frequency_K": 525, "widest_gap_cm-1": 19, "branch_groups": [{"branches": 12, "range_cm-1": [0, 198], "kinetic_energy_percent": {"Lu": 46, "La": 46}}, {"branches": 18, "range_cm-1": [217, 577], "kinetic_energy_percent": {"O": 94}}], "zero_point_energy_meV_per_atom": 50.9, "vibrational_free_energy_meV_per_atom": {"50 K": 51, "100 K": 48, "200 K": 35, "298 K": 13, "600 K": -92, "1000 K": -290}, "vibrational_entropy_J_per_K_mol_atoms": {"50 K": 2.4, "100 K": 7.5, "200 K": 17.3, "298 K": 25.1, "600 K": 40.9, "1000 K": 53.3}, "isochoric_heat_capacity_J_per_K_mol_atoms": {"50 K": 4.6, "100 K": 10.4, "200 K": 17.8, "298 K": 21.0, "600 K": 23.8, "1000 K": 24.5}, "isochoric_specific_heat_at_298_K_J_per_g_K": 0.291, "mean_on_site_force_constant_N_per_m": {"La": 196, "Lu": 240, "O": 140}, "rms_displacement_along_one_axis_at_298_K_Å": {"La": 0.082, "Lu": 0.07, "O": 0.092}, "rms_displacement_along_one_axis_at_0_K_Å": {"La": 0.034, "Lu": 0.03, "O": 0.059}, "rms_displacement_by_axis_at_298_K_Å": {"La": {"c": 0.084, "perpendicular to c": 0.081}, "Lu": {"c": 0.076, "perpendicular to c": 0.066}, "O": {"c": 0.097, "perpendicular to c": 0.089}}}, "structure": {"cell": {"a": 5.89, "c": 15.474}, "sites": [["La", "6c", 0, 0, 0.1321], ["Lu", "6c", 0, 0, 0.3516], ["O", "18f", 0.0273, 0.3038, 0.2538]], "relaxed_in": "r²SCAN", "starting_structure": "a calculated one from the Open Quantum Materials Database"}, "ground_state": {"method": "r²SCAN", "program": "dft", "energy_above_hull_meV_per_atom": 74, "magnetic_order": "none"}, "notes_on_the_results": {"notes": ["The zone's boundary is listed only where a wave doubles the cell. The softest mode there has 54% of its kinetic energy on La, 25% on Lu and 20% on O, and moves the atoms mostly perpendicular to c. O moves furthest.", "The remaining notes are on the crystal's structure and ground state.", "The crystal lies 74 meV per atom above another structure of this formula, one from the Materials Project in space group Pnma."]}, "run_times": {"this_property": ["r²SCAN single point, 48 runs: from 10 s (10 atoms, 4×4×4 k-mesh) to 36 s (20 atoms, 32 k-points) on 4 vCPUs (AMD EPYC), summing to 23 min.", "r²SCAN DFPT permittivity and Born charges with their ground state (10 atoms, 4×4×4 k-mesh, further k-points of its own for the field's response): 12 s on 16 vCPUs (AMD EPYC).", "phonopy, phonon spectrum and thermal properties from given force constants (10 atoms): 5 s on 4 vCPUs (AMD EPYC).", "phonopy, phonon density of states from given force constants (10 atoms): 5 s on 4 vCPUs (AMD EPYC).", "phonopy, phonon dispersion from given force constants (10 atoms): 1 s on 4 vCPUs (AMD EPYC).", "Together these used 96 vCPU-minutes."]}}